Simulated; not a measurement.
{"formula": "HfTi2Ni2Pd2As4", "space_group": "Pm", "property": "relaxed structure and formation energy", "method": {"name": "r²SCAN", "program": "dft", "known_error": "On compounds other than oxides and halides in our tests, it missed measured formation enthalpies by 0.06 eV per atom and volumes by 1.6% on average. Its competing phases and elements may have used any of our builds. Put on one zero, their energies agreed within 0.13 meV per atom in nine of ten, but about one magnetic run in fifty ended in another state."}, "notes": ["A learned potential took the relaxation's first steps, and DFT finished it. No distortion of lower symmetry was looked for, except any that an order of spins or orbitals brings, so the crystal may be unstable against one.", "The values with spin–orbit coupling rest on a further run, with no atom moved. All the others leave it out.", "The hull is built from a list of measured and predicted phases of these elements, in the same method. Most of those were relaxed by a learned potential and then loosely by DFT, which in a few left the potential's cell as it was.", "In our tests the cohesive energies of 22 transition metals missed by 0.4 eV per atom on average, and a compound carries its elements' errors in proportion.", "The states at the Fermi level are averaged over about 0.1 eV.", "A label such as Ti1 counts that element's sites, in the structure's order.", "The formation energy is relative to hcp Hf, ω-Ti (lower in r²SCAN than its usual form), ferromagnetic fcc Ni, fcc Pd (ferromagnetic in r²SCAN, unlike the real metal; the moments lower that metal by about 10 meV per Pd atom) and black As (not its usual form).", "Our list of phases has no other structure of this formula, so none was compared."], "values": {"formation_energy_eV_per_atom": -0.756, "energy_above_hull_meV_per_atom": 36, "cohesive_energy_eV_per_atom": 4.82, "band_gap_eV": 0.0, "states_at_fermi_level_per_eV_per_atom": 0.13, "unenhanced_sommerfeld_coefficient_mJ_per_K2_per_mol_of_atoms": 0.3, "density_g_per_cm3": 8.48, "volume_Å3_per_atom": 16.09, "magnetic_order": "none", "formation_energy_with_spin_orbit_eV_per_atom": -0.754, "band_gap_with_spin_orbit_eV": 0.0, "states_at_fermi_level_with_spin_orbit_per_eV_per_atom": 0.13, "dimensions_of_bonding": 3, "is_polar": true, "nearest_neighbours_Å": {"Ni–As": 2.36, "Pd–As": 2.44, "Ti–As": 2.49, "Hf–As": 2.68}, "neighbours": {"Hf": "5 As (1 at 2.68, 2 at 2.69 and 2 at 2.75 Å), 2 Pd at 2.85 and 3.14 Å, 4 Ni (2 at 2.88 and 2 at 2.90 Å) and 4 Ti (1 at 3.29, 1 at 3.34 and 2 at 3.38 Å) [1 more As at 3.70 Å]", "Ti1": "5 As (1 at 2.49, 2 at 2.58 and 2 at 2.63 Å), 4 Ni (2 at 2.87 and 2 at 2.96 Å), 2 Pd at 2.99 and 3.24 Å and 2 Hf at 3.29 and 3.34 Å", "Ti2": "5 As (2 at 2.65, 2 at 2.80 and 1 at 2.83 Å), 2 Ni at 2.82 and 3.03 Å, 4 Pd (2 at 2.86 and 2 at 2.89 Å) and 2 Hf at 3.38 Å", "Ni1": "4 As (2 at 2.36, 1 at 2.41 and 1 at 2.52 Å), 3 Ti (2 at 2.87 and 1 at 3.03 Å), 2 Pd at 2.87 Å and 2 Hf at 2.90 Å [NiAs₄ tetrahedron, angles 91 to 119°]", "Ni2": "4 As (3 at 2.40 and 1 at 2.63 Å), 2 Pd at 2.67 Å, 3 Ti (1 at 2.82 and 2 at 2.96 Å) and 2 Hf at 2.88 Å [NiAs₄ tetrahedron, angles 98 to 117°]", "Pd1": "4 As (1 at 2.45, 2 at 2.52 and 1 at 2.57 Å), 2 Ni at 2.67 Å, 1 Hf at 2.85 Å and 3 Ti (2 at 2.86 and 1 at 3.24 Å) [PdAs₄ tetrahedron, angles 96 to 116°]", "Pd2": "4 As (1 at 2.44, 2 at 2.50 and 1 at 2.53 Å), 2 Ni at 2.87 Å, 3 Ti (2 at 2.89 and 1 at 2.99 Å) and 1 Hf at 3.14 Å", "As1": "2 Ni at 2.36 Å, 2 Pd at 2.45 and 2.53 Å, 2 Ti at 2.65 Å and 1 Hf at 2.68 Å", "As2": "2 Ni at 2.40 Å, 2 Pd at 2.44 and 2.57 Å and 3 Ti (1 at 2.49 and 2 at 2.80 Å)", "As3": "2 Ni at 2.41 and 2.63 Å, 2 Pd at 2.52 Å, 2 Ti at 2.58 Å and 2 Hf at 2.75 Å", "As4": "2 Ni at 2.40 and 2.52 Å, 2 Pd at 2.50 Å, 3 Ti (2 at 2.63 and 1 at 2.83 Å) and 2 Hf at 2.69 Å"}, "shortest_distances_of_other_pairs_Å": {"Hf–Hf": 3.74, "Ti–Ti": 3.74, "Ni–Ni": 3.74, "Pd–Pd": 3.74}, "lowest_mixture_of_other_formulas": [{"formula": "Ti3Ni4As4", "space_group": "Pm", "share_of_atoms": 0.5, "formation_energy_eV_per_atom": -0.76, "structure_is_from": "OQMD"}, {"formula": "Hf3Pd4As4", "space_group": "Pm", "share_of_atoms": 0.283, "formation_energy_eV_per_atom": -0.847, "structure_is_from": "OQMD"}, {"formula": "HfPd5As", "space_group": "P4/mmm", "share_of_atoms": 0.097, "formation_energy_eV_per_atom": -0.684, "structure_is_from": "Alexandria"}, {"formula": "TiAs", "space_group": "P6_3/mmc", "share_of_atoms": 0.091, "formation_energy_eV_per_atom": -1.06, "structure_is_from": "the Materials Project"}, {"formula": "PdAs2", "space_group": "Pa-3", "share_of_atoms": 0.03, "formation_energy_eV_per_atom": -0.345, "structure_is_from": "the Materials Project"}], "energy_above_that_mixture_meV_per_atom": 36}, "structure": {"cell": {"a": 6.374, "b": 3.738, "c": 7.434, "beta": 91.8}, "sites": [["Hf", "1a", 0, 0, 0], ["Ti", "1a", 0.4999, 0, 0.1225], ["Ti", "1b", 0.9258, 0.5, 0.6249], ["Ni", "1b", 0.3113, 0.5, 0.8731], ["Ni", "1b", 0.8308, 0.5, 0.2524], ["Pd", "1a", 0.0963, 0, 0.3772], ["Pd", "1a", 0.6074, 0, 0.7341], ["As", "1a", 0.2125, 0, 0.695], ["As", "1a", 0.6975, 0, 0.4169], ["As", "1b", 0.2348, 0.5, 0.1879], ["As", "1b", 0.7001, 0.5, 0.9463]], "relaxed_in": "r²SCAN", "before_relaxation": {"source": "a calculated one from the Open Quantum Materials Database", "space_group": "Pm", "cell": {"a": 6.382, "b": 3.758, "c": 7.488, "beta": 91.48}, "sites": [["Hf", "1a", 0, 0, 0], ["Ti", "1a", 0.4986, 0, 0.1245], ["Ti", "1b", 0.925, 0.5, 0.6278], ["Ni", "1b", 0.3097, 0.5, 0.8725], ["Ni", "1b", 0.8247, 0.5, 0.2545], ["Pd", "1a", 0.0931, 0, 0.3768], ["Pd", "1a", 0.606, 0, 0.7384], ["As", "1a", 0.2111, 0, 0.6931], ["As", "1a", 0.692, 0, 0.4204], ["As", "1b", 0.2326, 0.5, 0.188], ["As", "1b", 0.6995, 0.5, 0.9487]]}}, "notes_on_the_results": {"notes": ["Through its 5 As, Hf shares edges with 2 Hf, 4 Ti, 4 Ni and 2 Pd, and corners with 4 Ti, 2 Ni and 6 Pd. Through its 5 As, Ti1 shares edges with 2 Hf, 2 Ti, 4 Ni and 2 Pd, and corners with 4 Hf, 4 Ti (Ti–As–Ti 133 to 136°), 2 Ni and 6 Pd. Through its 5 As, Ti2 shares edges with 2 Hf, 2 Ti, 2 Ni and 4 Pd, and corners with 4 Ti (Ti–As–Ti 133 to 136°), 6 Ni and 2 Pd. Through its 4 As, Ni1 shares edges with 2 Hf, 3 Ti and 2 Pd, and corners with 2 Hf, 3 Ti, 4 Ni (Ni–As–Ni 104 to 121°) and 4 Pd. Through its 4 As, Ni2 shares edges with 2 Hf, 3 Ti and 2 Pd, and corners with 5 Ti, 4 Ni (Ni–As–Ni 102 to 121°) and 4 Pd. Through its 4 As, Pd1 shares edges with 1 Hf, 3 Ti and 2 Ni, and corners with 3 Hf, 3 Ti, 4 Ni and 4 Pd (Pd–As–Pd 96 to 112°). Through its 4 As, Pd2 shares edges with 1 Hf, 3 Ti and 2 Ni, and corners with 3 Hf, 5 Ti, 4 Ni and 4 Pd (Pd–As–Pd 97 to 112°).", "No lower state came from starting with parallel spins.", "It has no gap, as the valence and conduction bands overlap, by at least 0.31 eV.", "With spin–orbit coupling it has no gap, as the valence and conduction bands overlap by at least 0.30 eV. Without it there is none, as they overlap by at least 0.31 eV. The two overlaps come from different k-points, so a change in them needn't all be the coupling's."]}, "run_times": {"relaxation_and_ground_state": ["The learned potential PET-OMat, first guess at the structure, which DFT may not use (11 atoms): 9 s on 4 vCPUs (AMD EPYC).", "r²SCAN single point, 2 runs (11 atoms): 28 s (192 k-points, light settings) and 52 s (54 k-points, spin-polarised) on 4 vCPUs (Intel Xeon).", "r²SCAN single point, 3 runs (11 atoms): from 21 s (192 k-points, spin-polarised, light settings) to 43 s (480 k-points) on 16 vCPUs (Intel Xeon), summing to 89 s.", "r²SCAN relaxation (11 atoms, 210 k-points, 6 steps): 19 s on 16 vCPUs (Intel Xeon).", "r²SCAN single point with band energies, 3 runs (11 atoms, 252 k-points): from 15 s (bands at 25 k-points) to 54 s (bands at 358 k-points) on 16 vCPUs, summing to 1.8 min.", "r²SCAN single point with band energies (11 atoms, 252 k-points, bands at 10 k-points): 45 s on 4 vCPUs (Intel Xeon).", "r²SCAN single point with density of states (11 atoms, 96 k-points, 768-point k-mesh for the density of states): 25 s on 16 vCPUs (Intel Xeon).", "r²SCAN+SOC single point with density of states (11 atoms, 96 k-points, 768-point k-mesh for the density of states): 2.0 min on 16 vCPUs (Intel Xeon).", "r²SCAN+SOC single point with band energies (11 atoms, 96 k-points, bands at 15 k-points): 15 s on 16 vCPUs (AMD EPYC).", "Together these used 1.8 vCPU-hours."]}}